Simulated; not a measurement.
{"formula": "CsAs2Se3", "space_group": "Pnma", "property": "band gap", "method": {"name": "HSE06, without phonons or spin–orbit coupling, but for the values that name the coupling", "program": "dft", "known_error": "In our tests on 150 semiconductors to which it gave 1 to 4 eV, HSE06 missed the measured gap by 0.3 eV on average, and was up to about 1 eV too narrow in ionic ones."}, "notes": ["Coordinates of k are in the reciprocal axes of the conventional cell."], "values": {"band_gap_eV": 2.08, "gap_type": "indirect", "valence_top_at": "zone-boundary point k = (0.5, 0, 0)", "conduction_bottom_at": "Γ", "least_direct_gap_eV": 2.22, "least_direct_gap_at": "Γ", "band_gap_with_spin_orbit_eV": 2.05}, "structure": {"cell": {"a": 14.734, "b": 7.474, "c": 13.357}, "sites": [["Cs", "4c", 0.0808, 0.25, 0.0964], ["Cs", "4c", 0.4061, 0.25, 0.0886], ["As", "4c", 0.2896, 0.25, 0.434], ["As", "4c", 0.4852, 0.25, 0.7785], ["As", "8d", 0.2439, 0.5812, 0.2275], ["Se", "4c", 0.0945, 0.25, 0.5936], ["Se", "4c", 0.3918, 0.25, 0.57], ["Se", "8d", 0.1151, 0.5117, 0.3372], ["Se", "8d", 0.1396, 0.0085, 0.8545]], "relaxed_in": "r²SCAN+rVV10", "starting_structure": "a calculated one from the Materials Project"}, "ground_state": {"method": "r²SCAN+rVV10", "program": "dft", "energy_above_hull_meV_per_atom": 0, "band_gap_eV": 1.68, "magnetic_order": "none"}, "notes_on_the_results": {"notes": ["At their nearest, the two edges' k-points lie 0.21 Å⁻¹ apart.", "The gap with spin–orbit coupling is HSE06's, less the 0.03 eV that the coupling takes from the gap in r²SCAN on this structure."]}, "run_times": {"this_property": ["HSE06 single point with band energies (48 atoms, 4 k-points, bands at 3 k-points): 1.9 min on 32 vCPUs (Intel Xeon).", "r²SCAN single point, 2 runs (48 atoms): 22 s (12 k-points) and 33 s (45 k-points) on 16 vCPUs (AMD EPYC).", "r²SCAN single point with band energies, 2 runs (48 atoms, 12 k-points): 90 s (bands at 65 k-points) and 1.9 min (bands at 57 k-points) on 16 vCPUs (AMD EPYC).", "r²SCAN+SOC single point with band energies (48 atoms, 12 k-points, with a search for the band edges over many further k-points): 75 s on 16 vCPUs (AMD EPYC).", "Together these used 2.5 vCPU-hours.", "Of these, the runs added for a study of the band edges with spin–orbit coupling (methods run: r²SCAN, r²SCAN+SOC) used 89 vCPU-minutes.", "A calculation may also rest on runs that weren't added for it."]}}